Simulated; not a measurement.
{"formula": "NiBr2F8", "space_group": "P-1", "property": "effective masses", "method": {"name": "r²SCAN+rVV10 without spin–orbit coupling or phonons, as the bare bands' conductivity masses, averaged over each edge's carriers at 300 K", "program": "The DFT code and BoltzTraP2 26.3.1"}, "notes": ["A carrier's mass is the harmonic mean over directions.", "The distance to the next band is the least at one k-point, among the states within 0.1 eV of the edge.", "The moments are held in their order, which a real crystal may have lost at 300 K. Another order, even of nearly the same energy, can halve or double a heavy mass.", "Values are capped at 50 mₑ. A heavier mass is only rough, and the interpolation's noise can make it far too light.", "The remaining notes are on the crystal's structure and ground state.", "Without a U, the gap in r²SCAN+rVV10 of a compound with moments on an open d shell can be several times too narrow.", "r²SCAN+rVV10 can choose the wrong magnetic order, or give one to a crystal that really has none."], "caution": "Some of these results are doubtful; see the notes after them.", "structure": {"cell": {"a": 5.591, "b": 5.675, "c": 5.98, "alpha": 79.13, "beta": 70.06, "gamma": 69.91}, "sites": [["Ni", "1a", 0, 0, 0], ["Br", "2i", 0.428, 0.8123, 0.2437], ["F", "2i", 0.1238, 0.1314, 0.206], ["F", "2i", 0.1943, 0.6739, 0.1793], ["F", "2i", 0.3278, 1.0158, 0.7306], ["F", "2i", 0.337, 0.4925, 0.7329]], "relaxed_in": "r²SCAN+rVV10", "starting_structure": "a calculated one from the Alexandria database"}, "values": {"electron_mass_mₑ": 11, "electron_masses_by_direction_mₑ": {"at 7° from c": 6.4, "at 15° from [11−1]": 12, "at 13° from [1−10]": 29}, "electron_density_of_states_mass_mₑ": 7.3, "effective_density_of_conduction_states_at_300_K_per_cm3": 5e+20, "distance_to_the_next_conduction_band_of_its_spin_eV": 0.01, "hole_mass_mₑ": "over 50", "hole_masses_by_direction_mₑ": {"at 12° from c": 44, "at 27° from [11−1]": "over 50", "at 11° from the normal to the ac plane": "over 50"}, "hole_density_of_states_mass_mₑ": 20, "effective_density_of_valence_states_at_300_K_per_cm3": 2.2e+21, "distance_to_the_next_valence_band_of_its_spin_eV": 0.09}, "ground_state": {"method": "r²SCAN+rVV10", "program": "dft", "energy_above_hull_meV_per_atom": 90, "magnetic_order": "antiferromagnetic", "kind_of_order_is_decided_in_this_method": false}, "notes_on_the_results": {"notes": ["Holes: 43.9 mₑ at 12° from c, 55 at 27° from [11−1] and 360 at 11° from the normal to the ac plane, with a harmonic mean of 69. Their density-of-states mass, with all bands and valleys, is 19.7 mₑ. At the edge's own wavevector, the next band of its spin lies 0.18 eV lower. Among the states within 0.1 eV of the edge, that vertical distance falls to about 0.09 eV.", "The magnetic cell is twice as large as the crystal's primitive cell. That folds the bands, so the next band can be the same one, brought from another wavevector.", "The remaining notes are on the crystal's structure and ground state.", "The magnetic order is undecided, since the lowest states are too close to rank with confidence.", "The gap depends on the order: in r²SCAN+rVV10 and on the same k-points, another state, with a net moment of 2.0 μB per formula unit, has a gap that is 0.17 eV narrower."], "on_the_method": {"known_error": "We have no test on magnets or on bands as narrow as its electrons' and holes', whose masses depend strongly on the functional, and whose real carriers often hop as small polarons."}}, "run_times": {"this_property": ["r²SCAN+rVV10 single point with band energies, 4 runs (22 atoms, 144 k-points, spin-polarised): from 33 s (bands at 99 k-points) to 1.7 min (bands at 320 k-points) on 16 vCPUs (Intel Xeon), summing to 5.3 min.", "BoltzTraP2, band interpolation and Boltzmann transport (22 atoms, 18 bands, 309 irreducible k-points): 6 s on 4 vCPUs (AMD EPYC).", "Together these used 85 vCPU-minutes."]}}